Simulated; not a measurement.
{"formula": "Ca5Rh3", "space_group": "P6_3/mcm", "property": "electric field gradients and quadrupole couplings", "method": {"name": "r²SCAN", "program": "dft", "known_error": "In our tests on 74 crystals, 83 quadrupole couplings of various elements lay typically 10% from the measured ones, and within 25% four times in five, though small ones can be far off."}, "notes": ["The gradients are for atoms at rest. Vzz is the tensor's principal value of largest size. A coupling is the size of eQVzz/h, for the isotope's tabulated quadrupole moment Q (Stone, IAEA, INDC(NDS)-0833, 2021). A site's number counts its element's sites in the structure's order."], "caution": "Some of these results are doubtful; see the notes after them.", "structure": {"cell": {"a": 8.389, "c": 6.277}, "sites": [["Ca", "4d", "1/3", "2/3", 0], ["Ca", "6g", 0.2634, 0, 0.25], ["Rh", "6g", 0.6044, 0, 0.25]], "relaxed_in": "r²SCAN", "starting_structure": "a calculated one from the Open Quantum Materials Database"}, "values": {"sites": {"Ca1": {"Vzz_1e21_V_per_m2": 2.67, "asymmetry": 0.0, "Vzz_axis": "along c (towards a neighbouring Ca)", "isotope": "43Ca", "quadrupole_coupling_size_MHz": 2.63, "highest_NQR_line_MHz": 0.563}, "Ca2": {"Vzz_1e21_V_per_m2": 1.39, "asymmetry": 0.33, "Vzz_axis": "at right angles to c (towards a neighbouring Rh)", "isotope": "43Ca", "quadrupole_coupling_size_MHz": 1.37, "highest_NQR_line_MHz": 0.291}, "Rh": {"Vzz_1e21_V_per_m2": -6.45, "asymmetry": 0.53}}}, "ground_state": {"method": "r²SCAN", "program": "dft", "energy_above_hull_meV_per_atom": 62, "magnetic_order": "none"}, "notes_on_the_results": {"notes": ["At Rh, a coarser mesh of k-points may change the gradient by up to a quarter, or by 0.04 × 10²¹ V/m² where it is small."]}, "run_times": {"this_property": ["r²SCAN single point with electric field gradients (16 atoms, 640 k-points): 9 s on 16 vCPUs (AMD EPYC).", "r²SCAN single point with electric field gradients (16 atoms, 288 k-points): 35 s on 4 vCPUs (Intel Xeon).", "Together these used 4.7 vCPU-minutes."]}}